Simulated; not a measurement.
{"formula": "Lu2Ti2O7", "space_group": "Fd-3m", "property": "surface energy and band edges", "of": {"face": "(3 3 1)", "terminations": ["O, with Lu3TiO4 at 0.29 Å beneath it as cut", "O, with 2 O at 0.18 Å beneath it as cut"]}, "method": {"name": "r²SCAN on a slab", "program": "dft"}, "notes": ["The cut parts a slightly buckled plane of atoms, and a face that ends in the whole plane can have very different values.", "The cut breaks 12.8 Lu–O (2.16 to 2.44 Å) and 8.3 Ti–O (1.95 Å) bonds per nm², for the two new faces together.", "The slab's two sides differ, so its energy and stress are their means, and any pair of numbers is in the order of the terminations.", "The slab is bare and stoichiometric. A learned potential (PET-OMat) chose its cut.", "The remaining notes are on the crystal's structure and ground state.", "A real form can lie above another if it is made at high pressure or temperature. DFT can also misrank two forms, as r²SCAN puts rutile above anatase, and hcp Co above bcc.", "In a wide-gap oxide of Ti, V, Nb, Ta, Mo or W, the gap in r²SCAN is typically 0 to 15% below the measured edge of absorption, by our tests."], "caution": "Some of these results are doubtful; see the notes after them.", "values": {"mean_surface_energy_J_per_m2": null, "ionisation_energy_eV": null, "electron_affinity_eV": null}, "structure": {"origin_choice": 2, "cell": {"a": 9.999}, "sites": [["Lu", "16c", 0, 0, 0], ["Ti", "16d", 0.5, 0.5, 0.5], ["O", "8a", 0.125, 0.125, 0.125], ["O", "48f", 0.4179, 0.125, 0.125]], "relaxed_in": "r²SCAN", "starting_structure": "a calculated one from the Materials Project", "slab": {"atoms": 176, "thickness_A": 18.4, "surface_cell": {"a": 7.07, "b": 15.81, "gamma": 77.1}}}, "ground_state": {"method": "r²SCAN", "program": "dft", "energy_above_hull_meV_per_atom": 19, "magnetic_order": "none"}, "notes_on_the_results": {"notes": ["As cut, the slab has an electric field inside, from a polar cut or from charge that passes between its sides, and it wasn't relaxed. Another termination of this face needn't have one. Such a field tilts a slab's levels, and makes its energy depend on its thickness. So its figures are unreliable, and none is given as a value.", "The remaining notes are on the crystal's structure and ground state.", "The crystal lies 19 meV per atom above another structure of this formula, one built by analogy with a form of Tb₂Ti₂O₇, in space group P2_1."], "on_the_method": {"known_error": "None applies, since it gives no value."}}, "run_times": {"this_property": ["The learned potential PET-OMat, first guess at the structure, which DFT may not use (22 atoms): 11 s on 4 vCPUs (AMD EPYC).", "The learned potential PET-OMat, screening and relaxations of candidate slabs, 6 runs: from 2.2 min (at most 128 atoms, 1 face) to 10 min (at most 200 atoms, 1 face) on 16 vCPUs, summing to 29 min.", "r²SCAN single point, 19 runs: from 21 s (22 atoms, 99 k-points) to 19 min (176 atoms, 32 k-points, cell with vacuum) on 16 vCPUs, summing to 71 min.", "r²SCAN single point, 6 runs: from 9 s (22 atoms, 45 k-points) to 66 s (66 atoms, 4 k-points, cell with vacuum) on 4 vCPUs, summing to 2.7 min.", "r²SCAN relaxation in a fixed cell, 4 runs (cell with vacuum): from 47 s (66 atoms, 9 k-points, 9 steps) to 5.5 min (110 atoms, 6 k-points, 11 steps) on 16 vCPUs, summing to 9.6 min.", "r²SCAN single point with band energies, 2 runs (110 atoms, 9 k-points, cell with vacuum): 2.0 min (bands at 14 k-points) and 2.3 min (bands at 16 k-points) on 16 vCPUs (AMD EPYC).", "r²SCAN single point with band energies (22 atoms, 3×3×3 k-mesh, bands at 1 k-point): 5 s on 4 vCPUs (AMD EPYC).", "HSE06 single point with band energies (22 atoms, 3×3×3 k-mesh, bands at 2 k-points): 13 s on 16 vCPUs (AMD EPYC 9R45).", "HSE06 single point, 2 runs (66 atoms, 4 k-points, cell with vacuum): 23 to 53 min each on 16 vCPUs (AMD EPYC).", "Together these used 51 vCPU-hours.", "These runs were for 7 cuts of its faces together."]}}